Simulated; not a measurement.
{"formula": "Ca2Co5C4", "space_group": "Fmmm", "property": "Bader charges", "method": {"name": "r²SCAN, with Bader's analysis of the density", "program": "our DFT code", "known_error": "In our tests on over 100 crystals, our DFT code's and VASP's mean charges of an element differed by 0.01 e in the median, and by about 0.3 e at most, in perchlorates, where our DFT code's match a calculation with all the electrons."}, "notes": ["Sites are numbered by element in the order of the structure's list, and are given only where an element's atoms differ by 0.05 e or more.", "A Bader charge is not an oxidation state: in a salt it's usually smaller, and in an alloy it also counts how the atoms share the space.", "Our own script averages the atoms' charges, and gives any maximum of the density on a bond between two like atoms of a non-metal or metalloid to those atoms.", "Electrons between the atoms, as in an electride, count as an atom's unless the density has a maximum there.", "The remaining notes are on the crystal's structure and ground state.", "r²SCAN puts the magnetic metals Cr, Fe and Co too low in energy beside many of their compounds, so one that has been made can seem unstable, most of all where that element is among its competing phases.", "r²SCAN can give a metal moments that are too large, or that the real one lacks, and can choose the wrong order."], "caution": "The crystal's structure or ground state is in some doubt; see the notes after the results.", "structure": {"cell": {"a": 4.975, "b": 9.499, "c": 9.923}, "sites": [["Ca", "8i", 0, 0, 0.3475], ["Co", "4a", 0, 0, 0], ["Co", "8e", 0.25, 0.25, 0], ["Co", "8f", 0.25, 0.25, 0.25], ["C", "16m", 0, 0.1598, 0.1295]], "relaxed_in": "r²SCAN", "starting_structure": "a calculated one, made by putting other elements into a structure from the Materials Project or the Crystallography Open Database and relaxing it with the learned potential PET-OMat"}, "values": {"mean_charges_e": {"Ca": 1.33, "Co": 0.37, "C": -1.13}, "charges_of_unlike_sites_e": {"Co1": 0.29, "Co2": 0.34, "Co3": 0.44}, "mean_basin_volumes_Å3": {"Ca": 11.8, "Co": 10.5, "C": 10.3}}, "ground_state": {"method": "r²SCAN", "program": "our DFT code", "energy_above_hull_meV_per_atom": 175, "magnetic_order": "ferrimagnetic", "kind_of_order_is_decided_in_this_method": false}, "notes_on_the_results": {"notes": ["The remaining notes are on the crystal's structure and ground state.", "The magnetic order is undecided, since the lowest states are too close to rank with confidence."]}, "run_times": {"this_property": ["Our DFT code, r²SCAN single point with Bader charges (11 atoms, 720 k-points, spin-polarised): 52 s on 16 vCPUs (AMD EPYC)."]}}